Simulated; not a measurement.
{"formula": "CaCu2Zn5", "space_group": "Immm", "property": "electric field gradients and quadrupole couplings", "method": {"name": "r²SCAN", "program": "dft", "known_error": "In our tests on 74 crystals, 83 quadrupole couplings of various elements lay typically 10% from the measured ones, and within 25% four times in five, though small ones can be far off."}, "notes": ["The gradients are for atoms at rest. Vzz is the tensor's principal value of largest size. A coupling is the size of eQVzz/h, for the isotope's tabulated quadrupole moment Q (Stone, IAEA, INDC(NDS)-0833, 2021). A site's number counts its element's sites in the structure's order."], "caution": "Some of these results are doubtful; see the notes after them.", "structure": {"cell": {"a": 3.863, "b": 7.178, "c": 9.434}, "sites": [["Ca", "2a", 0, 0, 0], ["Cu", "4j", 0.5, 0, 0.247], ["Zn", "2d", 0.5, 0, 0.5], ["Zn", "8l", 0, 0.1857, 0.35]], "relaxed_in": "r²SCAN", "starting_structure": "a calculated one from the Alexandria database"}, "values": {"sites": {"Ca": {"Vzz_1e21_V_per_m2": 2.31, "asymmetry": 0.45, "isotope": "43Ca", "quadrupole_coupling_size_MHz": 2.28, "highest_NQR_line_MHz": 0.479}, "Cu": {"Vzz_1e21_V_per_m2": 1.19, "asymmetry": 0.03, "Vzz_axis": "along a", "isotope": "63Cu", "quadrupole_coupling_size_MHz": 6.32, "highest_NQR_line_MHz": 3.16}, "Zn1": {"Vzz_1e21_V_per_m2": -5.73, "asymmetry": 0.29, "isotope": "67Zn", "quadrupole_coupling_size_MHz": 16.9, "highest_NQR_line_MHz": 4.99}, "Zn2": {"Vzz_1e21_V_per_m2": -3.71, "asymmetry": 0.34, "isotope": "67Zn", "quadrupole_coupling_size_MHz": 10.9, "highest_NQR_line_MHz": 3.21}}}, "ground_state": {"method": "r²SCAN", "program": "dft", "energy_above_hull_meV_per_atom": 81, "magnetic_order": "none"}, "notes_on_the_results": {"notes": ["By Löwdin's projections, Cu's d orbitals hold 9.82 electrons, and dxy + dx²−y² − (dxz + dyz)/2 − dz² is −0.01, with z along the axis of Vzz. These counts move charge from anions to cations, so they compare only between sites with like neighbours, and to about 0.03 electron. A positive imbalance makes Vzz more positive, but uneven p orbitals, which aren't counted, often outweigh it.", "At Ca, Zn1 and Zn2, a coarser mesh of k-points may change the gradient by up to a quarter, or by 0.04 × 10²¹ V/m² where it is small."]}, "run_times": {"this_property": ["r²SCAN single point with electric field gradients, 2 runs (8 atoms): 16 s (1,728 k-points) and 38 s (3,456 k-points) on 16 vCPUs (AMD EPYC).", "r²SCAN single point (8 atoms, 864 k-points): 49 s on 4 vCPUs (AMD EPYC).", "Together these used 18 vCPU-minutes."]}}